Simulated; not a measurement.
{"formula": "Zr18Co5Sn4", "space_group": "Pm", "property": "relaxed structure and formation energy", "method": {"name": "r²SCAN", "program": "dft", "known_error": "On magnetic metals in our tests, it missed measured formation enthalpies by 0.08 eV per atom and volumes by 2% on average. Its competing phases and elements may have used any of our builds. Put on one zero, their energies agreed within 0.13 meV per atom in nine of ten, but about one magnetic run in fifty ended in another state."}, "notes": ["A learned potential took the relaxation's first steps, and DFT finished it. No distortion of lower symmetry was looked for, except any that an order of spins or orbitals brings, so the crystal may be unstable against one.", "The values with spin–orbit coupling rest on a further run, with no atom moved and the spins started along c. All the others leave it out.", "The hull is built from a list of measured and predicted phases of these elements, in the same method. Most of those were relaxed by a learned potential and then loosely by DFT, which in a few left the potential's cell as it was.", "In our tests the cohesive energies of 22 transition metals missed by 0.4 eV per atom on average, and a compound carries its elements' errors in proportion.", "The states at the Fermi level are averaged over about 0.1 eV.", "A label such as Zr1 counts that element's sites, in the structure's order.", "The formation energy is relative to ω-Zr (lower in r²SCAN than its usual form), ferromagnetic fcc Co (lower in r²SCAN than its usual form) and grey Sn.", "Our list of phases has no other structure of this formula, so none was compared.", "The relaxed crystal is itself among the listed phases, one from the Materials Project.", "r²SCAN puts the magnetic metals Cr, Fe and Co too low in energy beside many of their compounds, so one that has been made can seem unstable, most of all where that element is among its competing phases. In our tests, the formation energies of CoSb, Co₂P, Zr₂Co, HfCo₂, FeGe, FeSi and Cr₃Si lay about 0.1 to 0.2 eV per atom above measured ones, but those of Pt's alloys with Cr or Fe (CrPt₃, FePt, FePt₃ and Fe₃Pt) lay about as far below. r²SCAN puts grey tin, the reference for Sn, about 0.1 eV per atom too far below white tin, the metal (against the real difference in Mehl et al., arXiv:2010.07168). So a metal's formation energy can be about 0.1 eV too high for each Sn atom, as our fit to measured intermetallics also finds, with a wide scatter. That changes its energy above the hull only where elemental Sn is a competing phase.", "r²SCAN can give a metal moments that are too large, or that the real one lacks, and can choose the wrong order."], "caution": "Some of these results are doubtful; see the notes after them.", "values": {"formation_energy_eV_per_atom": -0.331, "energy_above_hull_meV_per_atom": 36, "cohesive_energy_eV_per_atom": 5.48, "band_gap_eV": 0.0, "states_at_fermi_level_per_eV_per_atom": 0.97, "unenhanced_sommerfeld_coefficient_mJ_per_K2_per_mol_of_atoms": 2.28, "density_g_per_cm3": 7.19, "volume_Å3_per_atom": 20.61, "magnetic_order": "ferromagnetic", "kind_of_order_is_decided_in_this_method": false, "net_moment_μB_per_formula_unit": 3.64, "formation_energy_with_spin_orbit_eV_per_atom": -0.333, "band_gap_with_spin_orbit_eV": 0.0, "states_at_fermi_level_with_spin_orbit_per_eV_per_atom": 0.97, "dimensions_of_bonding": 3, "is_polar": true, "nearest_neighbours_Å": {"Zr–Co": 2.54, "Zr–Sn": 2.98}, "neighbours": {"Zr1, Zr6 and Zr8": "4 Sn at 2.98 to 3.03 Å, 1 Co at 3.14 to 3.17 Å and 8 Zr at 3.20 to 3.39 Å", "Zr2, Zr3, Zr4, Zr5 and Zr7": "3 Co (2 at 2.69 to 2.71 and 1 at 3.27 to 3.32 Å, the nearest two 77 to 78° apart), 2 Sn at 3.12 to 3.17 Å and 10 Zr at 3.19 to 3.68 Å", "Zr9": "3 Co (2 at 2.68 and 1 at 3.25 Å, the nearest two 78° apart), 2 Sn at 3.19 Å and 10 Zr at 3.22 to 3.64 Å", "Zr10, Zr12, Zr14, Zr15, Zr16 and Zr17": "3 Co (2 at 2.54 to 2.56 and 1 at 3.08 to 3.14 Å, the nearest two 83 to 84° apart), 1 Sn at 2.99 to 3.11 Å and 10 Zr at 3.19 to 3.46 Å", "Zr11, Zr13 and Zr18": "2 Co at 2.55 to 2.59 Å (82 to 83° apart), 2 Sn at 3.03 to 3.18 Å and 10 Zr at 3.20 to 3.46 Å", "Co1, Co2 and Co3": "9 Zr (6 at 2.54 to 2.59 and 3 at 3.14 to 3.32 Å)", "Co4 and Co5": "9 Zr (6 at 2.68 to 2.71 and 3 at 3.08 to 3.14 Å)", "Sn1": "9 Zr at 3.01 to 3.18 Å and 2 Sn at 3.39 Å", "Sn2": "9 Zr at 3.02 to 3.19 Å and 2 Sn at 3.39 Å", "Sn3": "9 Zr at 2.98 to 3.11 Å and 2 Sn at 3.39 Å", "Sn4": "9 Zr at 2.99 to 3.15 Å and 2 Sn at 3.39 Å"}, "shortest_distances_of_other_pairs_Å": {"Co–Co": 3.39}, "lowest_mixture_of_other_formulas": [{"formula": "Zr6CoSn2", "space_group": "P-62m", "share_of_atoms": 0.667, "formation_energy_eV_per_atom": -0.446, "structure_is_from": "the Materials Project"}, {"formula": "ZrCo", "space_group": "Pm-3m", "share_of_atoms": 0.222, "formation_energy_eV_per_atom": -0.318, "structure_is_from": "the Materials Project"}, {"formula": "Zr", "share_of_atoms": 0.111}], "energy_above_that_mixture_meV_per_atom": 36}, "structure": {"cell": {"a": 7.961, "b": 3.389, "c": 21.011, "beta": 100.91}, "sites": [["Zr", "1a", 0, 0, 0], ["Zr", "1a", -0.0052, 0, 0.7814], ["Zr", "1a", 0.1576, 0, 0.2776], ["Zr", "1a", 0.2891, 0, 0.6655], ["Zr", "1a", 0.3326, 0, 0.4498], ["Zr", "1a", 0.4612, 0, 0.9294], ["Zr", "1a", 0.6217, 0, 0.3363], ["Zr", "1a", 0.6581, 0, 0.1327], ["Zr", "1a", 0.8279, 0, 0.6094], ["Zr", "1b", 0.0034, 0.5, 0.3859], ["Zr", "1b", 0.0203, 0.5, 0.1342], ["Zr", "1b", 0.0942, 0.5, 0.5439], ["Zr", "1b", 0.3406, 0.5, 0.0503], ["Zr", "1b", 0.3517, 0.5, 0.7963], ["Zr", "1b", 0.4222, 0.5, 0.2125], ["Zr", "1b", 0.6659, 0.5, 0.7156], ["Zr", "1b", 0.6888, 0.5, 0.4679], ["Zr", "1b", 0.7549, 0.5, 0.8767], ["Co", "1a", 0.2593, 0, 0.1327], ["Co", "1a", 0.5937, 0, 0.7966], ["Co", "1a", 0.9264, 0, 0.4662], ["Co", "1b", 0.0377, 0.5, 0.6852], ["Co", "1b", 0.3724, 0.5, 0.3544], ["Sn", "1b", 0.1423, 0.5, 0.9037], ["Sn", "1b", 0.4837, 0.5, 0.5752], ["Sn", "1b", 0.7067, 0.5, 0.0204], ["Sn", "1b", 0.8202, 0.5, 0.2478]], "relaxed_in": "r²SCAN", "before_relaxation": {"source": "a calculated one from the Materials Project", "space_group": "Pm", "cell": {"a": 8.013, "b": 3.349, "c": 21.199, "beta": 100.88}, "sites": [["Zr", "1a", 0, 0, 0], ["Zr", "1a", 0.0008, 0, 0.7826], ["Zr", "1a", 0.1643, 0, 0.2783], ["Zr", "1a", 0.2874, 0, 0.6677], ["Zr", "1a", 0.3354, 0, 0.4498], ["Zr", "1a", 0.4635, 0, 0.9299], ["Zr", "1a", 0.623, 0, 0.3363], ["Zr", "1a", 0.6587, 0, 0.1328], ["Zr", "1a", 0.8325, 0, 0.6103], ["Zr", "1b", 0.0085, 0.5, 0.3842], ["Zr", "1b", 0.0184, 0.5, 0.1339], ["Zr", "1b", 0.0958, 0.5, 0.5457], ["Zr", "1b", 0.3423, 0.5, 0.0505], ["Zr", "1b", 0.3534, 0.5, 0.7978], ["Zr", "1b", 0.4272, 0.5, 0.2138], ["Zr", "1b", 0.6736, 0.5, 0.7151], ["Zr", "1b", 0.6851, 0.5, 0.467], ["Zr", "1b", 0.759, 0.5, 0.8781], ["Co", "1a", 0.2617, 0, 0.1337], ["Co", "1a", 0.5976, 0, 0.797], ["Co", "1a", 0.9296, 0, 0.4651], ["Co", "1b", 0.0401, 0.5, 0.6879], ["Co", "1b", 0.3742, 0.5, 0.3532], ["Sn", "1b", 0.145, 0.5, 0.905], ["Sn", "1b", 0.4853, 0.5, 0.5761], ["Sn", "1b", 0.7075, 0.5, 0.0208], ["Sn", "1b", 0.8238, 0.5, 0.2475]]}}, "notes_on_the_results": {"notes": ["Another state ties with parallel spins, which are shown by convention.", "The magnetic order is undecided, since the lowest states are too close to rank with confidence."]}, "run_times": {"relaxation_and_ground_state": ["The learned potential PET-OMat, first guess at the structure, which DFT may not use (27 atoms): 10 s on 4 vCPUs (AMD EPYC).", "r²SCAN single point, 35 runs: from 34 s (27 atoms, 90 k-points, light settings) to 14 min (108 atoms, 24 k-points, spin-polarised, light settings) on 16 vCPUs, summing to 2.4 h.", "r²SCAN relaxation (27 atoms, 90 k-points, spin-polarised, 8 steps): 61 min on 16 vCPUs (Intel Xeon).", "r²SCAN relaxation (27 atoms, 90 k-points, spin-polarised, 6 steps): 4.8 min on 16 vCPUs (Intel Xeon).", "r²SCAN single point with band energies (27 atoms, 192 k-points, bands at 141 k-points, spin-polarised): 9.6 min on 16 vCPUs (Intel Xeon).", "r²SCAN single point with density of states (27 atoms, 36 k-points, 288-point k-mesh for the density of states, spin-polarised): 3.1 min on 16 vCPUs (Intel Xeon).", "r²SCAN+SOC single point with density of states (27 atoms, 36 k-points, 288-point k-mesh for the density of states): 7.6 min on 16 vCPUs (Intel Xeon).", "Together these used 61 vCPU-hours."]}}